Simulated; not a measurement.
{"formula": "(NH4)2Fe3(P2O7)2·2H2O", "space_group": "P2_1/c", "property": "band gap", "method": {"name": "HSE06, without phonons or spin–orbit coupling", "program": "dft", "known_error": "In our tests on 44 magnetic insulators of 3d metals, HSE06 missed the measured gap, mostly an edge of absorption, by 0.7 eV on average, and was usually too wide."}, "notes": ["Excitations within a partly filled d shell can absorb light far below this gap.", "Coordinates of k are in the reciprocal axes of the conventional cell.", "The remaining notes are on the crystal's structure and ground state.", "r²SCAN+U+rVV10 can choose the wrong magnetic order, or give one to a crystal that really has none."], "structure": {"cell": {"a": 9.271, "b": 8.104, "c": 9.377, "beta": 99.44}, "sites": [["N", "4e", 0.4352, 0.2309, 0.0187], ["H", "4e", 0.2166, 0.0253, 0.7409], ["H", "4e", 0.3738, 0.5123, 0.2043], ["H", "4e", 0.3514, 0.1964, 0.5401], ["H", "4e", 0.4374, 0.1223, 0.0783], ["H", "4e", 0.4243, 0.203, 0.9115], ["H", "4e", 0.4637, 0.7113, 0.9476], ["Fe", "2a", 0, 0, 0], ["Fe", "4e", 0.1338, 0.6384, 0.9984], ["P", "4e", 0.0964, 0.2031, 0.2895], ["P", "4e", 0.3015, 0.5558, 0.7346], ["O", "4e", 0.003, 0.2088, 0.1396], ["O", "4e", 0.0394, 0.0784, 0.3876], ["O", "4e", 0.1278, 0.1297, 0.8605], ["O", "4e", 0.189, 0.6207, 0.6104], ["O", "4e", 0.2538, 0.1348, 0.2618], ["O", "4e", 0.2695, 0.507, 0.1617], ["O", "4e", 0.3008, 0.6474, 0.8758], ["O", "4e", 0.4542, 0.5386, 0.6991]], "relaxed_in": "r²SCAN+U+rVV10 (U = 2.5 eV on Fe)", "starting_structure": "a measured one from the Crystallography Open Database"}, "values": {"band_gap_eV": 3.97, "gap_type": "indirect", "valence_top_at": "zone-boundary point k = (0.5, 0.5, −0.5)", "conduction_bottom_at": "Γ", "least_direct_gap_eV": 4.01, "least_direct_gap_at": "zone-boundary point k = (0, 0.5, 0)", "sizes_of_the_largest_moments_within_atomic_spheres_μB": {"Fe": 3.53}}, "ground_state": {"method": "r²SCAN+U+rVV10", "program": "dft", "energy_above_hull_meV_per_atom": 0, "band_gap_eV": 3.26, "magnetic_order": "antiferromagnetic"}, "run_times": {"this_property": ["HSE06 single point with band energies (74 atoms, 8 k-points, bands at 5 k-points, spin-polarised): 2.0 min on 32 vCPUs (AMD EPYC)."]}}